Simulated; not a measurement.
{"formula": "NaH3Se2O6", "space_group": "P2_1/c", "property": "band gap", "method": {"name": "HSE06, without phonons or spin–orbit coupling, but for the values that name the coupling", "program": "dft"}, "notes": ["HSE06's band edges were sought on its k-mesh, at points where the ground state's bands lie at or near their edges, and where its own levels pointed to a narrower gap. So a place that symmetry doesn't fix is usually taken from those bands, and is only rough.", "Coordinates of k are in the reciprocal axes of the conventional cell."], "structure": {"cell": {"a": 5.804, "b": 4.853, "c": 11.564, "beta": 118.19}, "sites": [["Na", "2a", 0, 0, 0], ["H", "2b", 0.5, 0, 0], ["H", "4e", 0.2774, 0.0424, 0.6653], ["Se", "4e", 0.3274, 0.6195, 0.832], ["O", "4e", 0.1463, 0.7089, 0.1936], ["O", "4e", 0.332, 0.6741, 0.4531], ["O", "4e", 0.3519, 0.2099, 0.6415]], "relaxed_in": "r²SCAN", "starting_structure": "a calculated one from the Materials Cloud three-dimensional crystals database, as copied in the data set Massive Atomic Diversity"}, "values": {"band_gap_eV": 5.81, "gap_type": "indirect", "valence_top_at": "zone-boundary point k = (0, 0.5, 0.5)", "conduction_bottom_at": "near k = (0.5, 0.2, 0)", "least_direct_gap_eV": 5.96, "least_direct_gap_at": "near k = (0.5, 0.24, 0)", "band_gap_with_spin_orbit_eV": 5.81}, "measured": ["Measured: optical gap 4.9 eV (single crystal, 298 K, approximate value, optical absorption edge).", "Measured: optical gap 4.95 eV (α, single crystal, 293 K, optical absorption edge)."], "ground_state": {"method": "r²SCAN", "program": "dft", "energy_above_hull_meV_per_atom": 0, "band_gap_eV": 4.75, "magnetic_order": "none"}, "notes_on_the_results": {"notes": ["Spin–orbit coupling doesn't change the gap in r²SCAN on this structure, and so is taken not to change HSE06's."], "on_the_method": {"known_error": "In our tests on crystals other than halides to which it gave 4 to 6 eV, HSE06 missed 14 measured band gaps by 0.4 eV on average, nearly always too narrow, and 28 edges of absorption by as much, either way."}}, "run_times": {"this_property": ["HSE06 single point with band energies (24 atoms, 16 k-points, bands at 6 k-points): 24 s on 16 vCPUs (AMD EPYC).", "r²SCAN+SOC single point with band energies (24 atoms, 36 k-points, with a search for the band edges over many further k-points): 14 s on 16 vCPUs (AMD EPYC).", "Together these used 10 vCPU-minutes.", "Of these, the runs added for a study of the band edges with spin–orbit coupling (methods run: r²SCAN+SOC) used 3.7 vCPU-minutes.", "A calculation may also rest on runs that weren't added for it."]}}